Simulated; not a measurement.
{"material": "amorphous SiO₂/largely crystalline HfO₂ with an oxide layer of 75% Ge and 25% Ti", "family": "dipole layers between amorphous silica and largely crystalline hafnia", "design": {"dopant": "Ge", "codopant": "Ti", "share": 25}, "added_cations_1e14_per_cm2": {"Ge": 5.44, "Ti": 1.81}, "method": "Learned potentials made this structure. NEP89 quenched the two films, and PET-MAD relaxed them, and then, with every mass set to 25 u, melted the middle of the stack at 5000 K, held it at 3200 K for 4.5 ps, cooled it to 1400 K in 9 ps and then to 100 K, and relaxed it. r²SCAN at 500 eV (PAW, Γ point, dipole correction) then relaxed it for up to 12 steps, towards 0.12 eV/Å. Atoms tagged 0 stayed where the potentials put them, and those tagged 2 moved as one body. The undoped stacks' and crystalline oxides' values were calculated beforehand in the DFT code, with the same PAW files. A threshold shift is the vacuum step of a blank, which is the same stack with a layer of HfO₂, less this stack's.", "check_against_measurements": "This method missed its check: for six elements, differences between mean shifts were 0.32 V off, where 0.25 was allowed and predicting no change gives 0.44. That supports a large change's direction, and not its size. The other quantities are unchecked. No measured shift was compared for Ge. Measured with Ti alone, in other stacks: about +0.25 V for 1 nm of its oxide (Maeng et al., Applied Physics Letters 96, 082905, 2010).", "limits": "There is no silicon channel, gate metal or fixed charge, and the layer was put at the interface by hand. The potentials have no explicit long-range electrostatics. PET-MAD's energies favour large dipoles more than r²SCAN's do, so it probably exaggerates differences between layers. The slab's free faces can set its gap. The melt's height is fixed by an assumed volume for each oxide, which the added thickness mostly repeats.", "note": "This is one small glass. Its step scatters from glass to glass by 0.6 to 1.2 V, depending on the layer, so only the mean of many is a prediction. A state's shares are as the DFT code divides it among the atoms, and another division would give other shares.", "zero_of_the_shifts": "The blank only adds HfO₂ to HfO₂, which should shift nothing, yet its vacuum step lies 0.26 ± 0.05 V from that of the stack with no layer, for an unknown cause. So the zero of these shifts is unsure by about that much, and those from the blank were mostly more negative than the measured ones. This layer's mean shift is negative from the blank and positive from the stack with no layer, so the calculation doesn't show which way it moves a threshold.", "threshold_shift_of_all_cells_V": {"mean": -0.03, "standard_error": 0.064, "cells": 124, "mean_from_the_stack_with_no_layer": 0.237}, "r2SCAN": {"vacuum_step_hafnia_less_silica_eV": -0.289, "slab_gap_eV": 2.161, "highest_filled_state_shares": {"O": 0.95, "Si": 0.0, "Hf": 0.05, "Ge": 0.0, "Ti": 0.0}, "lowest_empty_state_shares": {"O": 0.23, "Si": 0.02, "Hf": 0.0, "Ge": 0.02, "Ti": 0.73}, "threshold_shift_V": -1.391, "largest_force_left_eV_per_angstrom": 0.092, "dopants": {"Ge": {"effective_coordination_number": 4.08, "oxygen_bond_angstrom": 1.765, "share_of_its_oxygens_on_Si": 0.41, "share_of_its_oxygens_on_Hf": 0.45}, "Ti": {"effective_coordination_number": 4.08, "oxygen_bond_angstrom": 1.852, "share_of_its_oxygens_on_Si": 0.25, "share_of_its_oxygens_on_Hf": 0.5}}, "Si_O_Si_bridges": 40, "oxygens_on_one_Si": 16, "O_O_bonds": 0}, "structure_from_the_learned_potentials": {"cell_angstrom": [10.5, 10.5, 29.0], "elements": "O O Si O O Si O Si Si O O O Si O O O O O O O O O O Si O O O O O Si Si O Si Si O O O O Si O O O O Si Si O Si Si Si O O Si Si O Si O O O Si O O O Si O Si O O Si O O O Si O O Hf O O O Hf O Hf O O O O O O Hf O O Hf O O O O O Hf O Hf O Hf O Hf O Hf Hf O Hf Hf Hf O Hf O O Hf O O Hf O Hf O Hf O O O O O O O O Hf Hf O Hf O O O O Hf O Hf O O O O O O O O O Ge O O Ge Ge O O O O Ge Ge Ti O O O Ge O Ti", "tags": "101110010000011110111100011001100101111000100010100000101101001000011010121221211211122112111121122211222212222121212122112212211112111222211212111111111111111111111111", "positions_angstrom": [[6.505, 7.211, 10.989], [4.267, 9.809, 8.738], [0.777, 8.999, 16.423], [2.422, 4.476, 18.874], [10.241, 9.137, 17.745], [1.011, 0.326, 6.691], [6.202, 9.382, 6.818], [7.382, 0.237, 12.195], [4.406, 6.244, 7.159], [1.91, 1.123, 5.589], [3.037, 5.492, 7.55], [6.726, 3.792, 5.13], [10.164, 8.204, 6.578], [1.081, 6.316, 9.878], [8.626, 0.33, 13.3], [0.012, 9.901, 15.21], [8.182, 5.886, 12.462], [7.624, 4.59, 7.548], [2.174, 8.771, 10.122], [5.977, 0.213, 13.024], [0.62, 4.467, 11.72], [2.85, 0.781, 10.329], [8.337, 10.475, 7.808], [10.288, 6.881, 9.119], [7.386, 8.302, 8.856], [1.788, 3.893, 9.273], [7.768, 9.456, 11.267], [5.408, 3.419, 7.412], [9.9, 5.67, 8.113], [2.094, 8.351, 11.701], [4.938, 1.221, 13.799], [10.489, 1.35, 7.396], [3.357, 1.663, 6.116], [1.628, 4.919, 10.506], [8.288, 2.269, 6.476], [8.996, 3.15, 11.555], [3.091, 5.164, 11.13], [10.108, 6.177, 18.442], [7.711, 8.09, 10.394], [9.252, 4.658, 5.626], [2.946, 2.609, 7.397], [0.332, 9.541, 5.965], [1.812, 9.729, 12.508], [2.288, 4.052, 7.725], [7.985, 3.82, 6.158], [8.599, 2.178, 9.112], [7.879, 2.718, 10.444], [4.647, 9.438, 7.197], [2.756, 10.044, 9.281], [0.233, 6.815, 5.943], [1.908, 10.267, 7.915], [6.268, 4.406, 8.401], [8.918, 1.454, 7.714], [4.84, 5.424, 5.794], [10.445, 3.074, 12.343], [10.433, 8.205, 8.192], [5.128, 5.542, 12.716], [6.74, 3.802, 9.874], [7.622, 9.087, 7.471], [9.212, 7.305, 10.373], [4.16, 0.255, 6.344], [5.475, 5.844, 8.368], [9.125, 9.689, 14.377], [4.175, 7.852, 6.95], [10.364, 5.351, 6.581], [8.543, 8.26, 6.418], [1.026, 4.237, 6.724], [3.597, 5.985, 12.431], [4.794, 5.995, 18.2], [4.233, 2.712, 5.2], [7.157, 1.485, 11.199], [5.255, 3.833, 5.815], [7.355, 0.027, 18.058], [6.644, 0.777, 23.81], [9.345, 4.216, 18.518], [6.647, 4.277, 23.82], [1.393, 0.775, 23.81], [5.772, 0.76, 20.246], [2.688, 9.518, 23.441], [8.318, 2.318, 19.184], [6.239, 6.001, 19.636], [9.414, 2.525, 22.051], [7.663, 7.438, 19.0], [9.214, 8.29, 13.539], [3.461, 1.256, 13.146], [9.086, 7.777, 23.862], [6.692, 6.024, 21.858], [1.483, 5.824, 15.193], [2.612, 7.366, 19.106], [6.689, 9.527, 21.853], [1.308, 6.108, 19.733], [4.586, 4.039, 16.144], [2.986, 1.629, 18.885], [5.426, 7.834, 20.176], [6.693, 2.533, 21.856], [7.205, 2.788, 15.803], [0.399, 2.477, 15.951], [1.441, 6.021, 21.858], [2.691, 2.521, 23.444], [6.645, 7.778, 23.812], [6.569, 9.466, 19.666], [5.384, 4.194, 20.223], [7.94, 9.524, 23.437], [4.161, 9.52, 22.051], [0.027, 0.775, 22.337], [7.941, 2.523, 23.441], [7.765, 9.574, 15.378], [7.941, 6.024, 23.443], [2.69, 6.019, 23.446], [0.026, 7.774, 22.337], [3.834, 7.771, 23.868], [6.345, 2.539, 19.516], [3.839, 4.269, 23.87], [0.193, 2.615, 18.075], [5.275, 7.771, 22.34], [0.073, 7.707, 20.259], [4.163, 6.021, 22.058], [3.668, 0.784, 17.28], [1.392, 7.771, 23.813], [0.03, 4.274, 22.341], [0.709, 7.514, 15.864], [9.365, 0.666, 18.573], [9.085, 0.771, 23.862], [9.412, 9.525, 22.045], [4.617, 9.735, 18.252], [3.833, 0.766, 23.864], [1.443, 2.531, 21.857], [8.693, 9.538, 19.695], [0.143, 4.238, 20.18], [5.028, 0.75, 15.389], [3.861, 7.963, 17.705], [5.28, 4.273, 22.344], [2.023, 1.443, 16.199], [1.48, 2.536, 19.703], [5.432, 2.779, 13.705], [4.166, 2.524, 22.057], [1.439, 9.522, 21.854], [9.089, 4.272, 23.864], [5.275, 0.771, 22.338], [9.157, 1.238, 16.562], [6.976, 0.948, 16.388], [1.396, 4.274, 23.819], [0.228, 0.988, 20.095], [9.413, 6.024, 22.054], [10.009, 5.723, 14.282], [0.855, 1.834, 11.805], [1.62, 4.173, 16.212], [8.189, 6.959, 16.067], [5.5, 8.051, 16.425], [5.528, 1.874, 17.74], [5.939, 3.715, 15.096], [2.69, 5.612, 13.697], [6.442, 7.803, 13.765], [8.588, 5.395, 15.369], [6.867, 7.959, 15.45], [3.47, 7.587, 12.116], [2.999, 6.4, 16.476], [0.899, 7.366, 12.191], [6.983, 5.092, 14.645], [6.555, 6.509, 12.599], [9.38, 7.955, 18.986], [9.745, 6.798, 12.72], [7.454, 4.637, 18.786], [10.451, 2.963, 13.961], [2.345, 9.344, 16.862], [2.254, 0.829, 11.974], [9.358, 4.274, 16.449], [3.51, 4.892, 17.364]]}, "structure_after_r2SCAN": {"cell_angstrom": [10.5, 10.5, 29.0], "elements": "O O Si O O Si O Si Si O O O Si O O O O O O O O O O Si O O O O O Si Si O Si Si O O O O Si O O O O Si Si O Si Si Si O O Si Si O Si O O O Si O O O Si O Si O O Si O O O Si O O Hf O O O Hf O Hf O O O O O O Hf O O Hf O O O O O Hf O Hf O Hf O Hf O Hf Hf O Hf Hf Hf O Hf O O Hf O O Hf O Hf O Hf O O O O O O O O Hf Hf O Hf O O O O Hf O Hf O O O O O O O O O Ge O O Ge Ge O O O O Ge Ge Ti O O O Ge O Ti", "tags": "101110010000011110111100011001100101111000100010100000101101001000011010121221211211122112111121122211222212222121212122112212211112111222211212111111111111111111111111", "positions_angstrom": [[6.479, 7.225, 10.971], [4.267, 9.809, 8.738], [0.719, 9.139, 16.261], [2.313, 4.637, 18.702], [10.152, 9.274, 17.55], [1.011, 0.326, 6.691], [6.202, 9.382, 6.818], [7.296, 0.275, 12.112], [4.406, 6.244, 7.159], [1.91, 1.123, 5.589], [3.037, 5.492, 7.55], [6.726, 3.792, 5.13], [10.164, 8.204, 6.578], [1.085, 6.336, 9.872], [8.526, 0.446, 13.212], [-0.034, 10.071, 15.06], [8.201, 5.98, 12.374], [7.624, 4.59, 7.548], [2.159, 8.825, 10.124], [5.864, 0.254, 12.89], [0.66, 4.442, 11.656], [2.836, 0.844, 10.277], [8.337, 10.475, 7.808], [10.288, 6.881, 9.119], [7.386, 8.302, 8.856], [1.779, 3.886, 9.256], [7.729, 9.491, 11.214], [5.408, 3.419, 7.412], [9.9, 5.67, 8.113], [2.148, 8.416, 11.705], [4.909, 1.347, 13.661], [10.489, 1.35, 7.396], [3.357, 1.663, 6.116], [1.65, 4.933, 10.469], [8.288, 2.269, 6.476], [8.962, 3.208, 11.503], [3.126, 5.198, 11.038], [9.99, 6.336, 18.235], [7.685, 8.099, 10.393], [9.252, 4.658, 5.626], [2.946, 2.609, 7.397], [0.332, 9.541, 5.965], [1.966, 9.797, 12.531], [2.288, 4.052, 7.725], [7.985, 3.82, 6.158], [8.599, 2.178, 9.112], [7.855, 2.746, 10.415], [4.647, 9.438, 7.197], [2.76, 10.074, 9.276], [0.233, 6.815, 5.943], [1.908, 10.267, 7.915], [6.268, 4.406, 8.401], [8.918, 1.454, 7.714], [4.84, 5.424, 5.794], [10.416, 3.096, 12.258], [10.433, 8.205, 8.192], [5.133, 5.541, 12.651], [6.727, 3.829, 9.864], [7.622, 9.087, 7.471], [9.219, 7.343, 10.363], [4.16, 0.255, 6.344], [5.475, 5.844, 8.368], [9.056, 9.826, 14.291], [4.175, 7.852, 6.95], [10.364, 5.351, 6.581], [8.543, 8.26, 6.418], [1.026, 4.237, 6.724], [3.618, 6.01, 12.35], [4.69, 6.136, 18.025], [4.233, 2.712, 5.2], [7.097, 1.517, 11.114], [5.255, 3.833, 5.815], [7.221, 0.264, 17.902], [6.49, 0.961, 23.605], [9.218, 4.363, 18.344], [6.494, 4.46, 23.615], [1.239, 0.959, 23.606], [5.646, 0.948, 20.054], [2.535, 9.701, 23.236], [8.214, 2.493, 19.004], [6.134, 6.172, 19.46], [9.261, 2.709, 21.846], [7.548, 7.596, 18.813], [9.154, 8.425, 13.45], [3.432, 1.513, 13.02], [8.932, 7.961, 23.658], [6.539, 6.207, 21.653], [1.459, 5.977, 15.046], [2.493, 7.519, 18.956], [6.535, 9.71, 21.648], [1.17, 6.272, 19.545], [4.48, 4.254, 15.888], [2.879, 1.786, 18.752], [5.27, 8.009, 19.931], [6.54, 2.717, 21.651], [7.111, 3.027, 15.783], [0.351, 2.62, 15.827], [1.287, 6.205, 21.653], [2.537, 2.704, 23.239], [6.491, 7.962, 23.607], [6.431, 9.656, 19.477], [5.253, 4.372, 20.029], [7.787, 9.707, 23.232], [4.007, 9.703, 21.846], [-0.127, 0.958, 22.132], [7.788, 2.707, 23.236], [7.702, 9.696, 15.281], [7.788, 6.208, 23.238], [2.536, 6.202, 23.241], [-0.128, 7.958, 22.132], [3.681, 7.955, 23.663], [6.24, 2.728, 19.35], [3.685, 4.453, 23.665], [0.096, 2.773, 17.909], [5.122, 7.955, 22.136], [-0.062, 7.87, 20.058], [4.01, 6.205, 21.853], [3.601, 0.956, 17.159], [1.239, 7.954, 23.608], [-0.124, 4.458, 22.136], [0.645, 7.675, 15.655], [9.258, 0.835, 18.402], [8.932, 0.955, 23.657], [9.259, 9.709, 21.84], [4.551, 9.91, 18.104], [3.68, 0.95, 23.659], [1.29, 2.714, 21.652], [8.57, 9.7, 19.472], [0.017, 4.413, 19.984], [4.974, 0.894, 15.245], [3.785, 8.12, 17.612], [5.126, 4.457, 22.14], [1.968, 1.594, 16.056], [1.367, 2.705, 19.534], [5.54, 2.85, 13.551], [4.012, 2.707, 21.852], [1.286, 9.706, 21.649], [8.935, 4.456, 23.659], [5.121, 0.955, 22.133], [9.075, 1.383, 16.387], [6.898, 1.143, 16.231], [1.243, 4.457, 23.614], [0.102, 1.164, 19.912], [9.26, 6.208, 21.849], [9.988, 5.836, 14.152], [0.76, 1.79, 11.749], [1.544, 4.337, 16.067], [8.135, 7.077, 15.928], [5.442, 8.194, 16.331], [5.385, 2.076, 17.571], [5.875, 3.875, 14.937], [2.685, 5.637, 13.586], [6.377, 7.885, 13.676], [8.555, 5.532, 15.213], [6.804, 8.089, 15.354], [3.516, 7.615, 12.054], [2.915, 6.576, 16.342], [0.928, 7.465, 12.194], [6.96, 5.228, 14.451], [6.555, 6.526, 12.596], [9.265, 8.114, 18.768], [9.72, 6.953, 12.633], [7.334, 4.796, 18.61], [10.388, 3.043, 13.861], [2.275, 9.476, 16.716], [2.24, 0.907, 11.922], [9.298, 4.407, 16.289], [3.42, 5.045, 17.204]]}, "run_times": ["melt and quench of 2 cells with the learned potential PET-MAD, 64 runs (168 atoms): 2,478 to 6,967 s each on 4 vCPUs (AMD EPYC, Intel Xeon).", "r²SCAN relaxation, 127 runs (168 atoms): 91 to 1,007 s each on 16 vCPUs (AMD EPYC, Intel Xeon).", "HSE06 single point, 4 runs (168 atoms): 656 to 1,028 s each on 16 vCPUs (AMD EPYC, Intel Xeon)."]}